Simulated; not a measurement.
{"formula": "Hf2Pd2Au", "space_group": "Cmcm", "property": "plasma frequency and Fermi velocity", "method": {"name": "r²SCAN", "program": "The DFT code and BoltzTraP2 26.3.1", "known_error": "In our tests on 28 metals, its plasma frequencies missed the measured ones by 13% in the median and were mostly too high, most of all in the magnets Fe and FeSn, at 1.7 and 2.6 times the measured."}, "notes": ["BoltzTraP2 interpolated the bands from 516 irreducible k-points. The sums over the Fermi surface are at 300 K, without spin–orbit coupling. The plasma frequency is Drude's, unscreened. All electrons are taken to have one mean free path λ, which isn't calculated. Correlations that make electrons heavier are left out."], "structure": {"cell": {"a": 14.872, "b": 4.927, "c": 4.881}, "sites": [["Hf", "8g", 0.1132, 0.2372, 0.25], ["Pd", "8g", 0.1975, 0.7317, 0.25], ["Au", "4c", 0, 0.71, 0.25]], "relaxed_in": "r²SCAN", "starting_structure": "a calculated one, made by putting other elements into a structure from the Materials Project or the Crystallography Open Database and relaxing it with the learned potential PET-OMat"}, "values": {"plasma_frequency_eV": 3.5, "rms_fermi_velocity_1e5_m_per_s": 4.09, "resistivity_times_mean_free_path_1e-16_ohm_m2": 18.0, "lowest_plasma_frequency_eV": 3.46, "highest_plasma_frequency_eV": 3.54, "resistivity_times_mean_free_path_along_best_axis_1e-16_ohm_m2": 16.2, "resistivity_times_mean_free_path_along_worst_axis_1e-16_ohm_m2": 20.0}, "ground_state": {"method": "r²SCAN", "program": "dft", "energy_above_hull_meV_per_atom": 33, "magnetic_order": "none"}, "notes_on_the_results": {"notes": ["The plasma frequency is 3.54 eV along c, 3.49 along a and 3.46 along b, with a root mean square of 3.50. On their own k-mesh, these sums have 0.50 states per eV and atom at the Fermi level.", "The resistivity times λ is 16.2 × 10⁻¹⁶ Ω m² along a, 18.1 along c and 20.0 along b, with a harmonic mean of 18.0."]}, "run_times": {"this_property": ["r²SCAN single point with band energies, 5 runs (10 atoms, 240 k-points): from 11 s (bands at 84 k-points) to 29 s (bands at 320 k-points) on 16 vCPUs (AMD EPYC), summing to 1.7 min.", "BoltzTraP2, band interpolation and Boltzmann transport, 3 runs (10 atoms, 6 bands): from 5 s (84 irreducible k-points) to 6 s (516 irreducible k-points) on 4 vCPUs, summing to 16 s.", "Together these used 28 vCPU-minutes."]}}